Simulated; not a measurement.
{"formula": "WNi2Pt6", "space_group": "C2/m", "property": "electric field gradients and quadrupole couplings", "method": {"name": "r²SCAN", "program": "our DFT code", "known_error": "These runs use's own PAW data, which differ from the ground state's."}, "notes": ["The gradients are for atoms at rest. Vzz is the tensor's principal value of largest size. A coupling is the size of eQVzz/h, for the isotope's tabulated quadrupole moment Q (Stone, IAEA, INDC(NDS)-0833, 2021). A site's number counts its element's sites in the structure's order.", "Spin–orbit coupling is left out, which can move the gradients at and beside W and Pt. In our tests it moved some heavy elements' by next to nothing, and Bi's in Bi₂Se₃ by over half."], "caution": "Some of these results are doubtful; see the notes after them.", "structure": {"cell": {"a": 8.623, "b": 3.835, "c": 8.193, "beta": 108.48}, "sites": [["W", "2a", 0, 0, 0], ["Ni", "4i", 0.3423, 0, 0.7866], ["Pt", "4i", 0.0011, 0, 0.6785], ["Pt", "4i", 0.3327, 0, 0.4455], ["Pt", "4i", 0.3342, 0, 0.1063]], "relaxed_in": "r²SCAN", "starting_structure": "a calculated one from the Alexandria database"}, "values": {"sites": {"W": {"Vzz_1e21_V_per_m2": -5.05, "asymmetry": 0.88}, "Ni": {"Vzz_1e21_V_per_m2": -2.85, "asymmetry": 0.02, "isotope": "61Ni", "quadrupole_coupling_size_MHz": 11.2, "highest_NQR_line_MHz": 5.58}, "Pt1": {"Vzz_1e21_V_per_m2": 11.4, "asymmetry": 0.19, "Vzz_axis": "along c (along its bonds to Pt and W)"}, "Pt2": {"Vzz_1e21_V_per_m2": -1.82, "asymmetry": 0.29, "Vzz_axis": "at 48° to its shortest bond (to Pt)"}, "Pt3": {"Vzz_1e21_V_per_m2": 3.88, "asymmetry": 1.0}}}, "ground_state": {"method": "r²SCAN", "program": "our DFT code", "energy_above_hull_meV_per_atom": 30, "magnetic_order": "none"}, "notes_on_the_results": {"notes": ["By Löwdin's projections in our DFT code, Pt1's d orbitals hold 8.94 electrons, and dxy + dx²−y² − (dxz + dyz)/2 − dz² is +0.10, with z along the axis of Vzz; Pt2's d orbitals hold 8.98 electrons, and dxy + dx²−y² − (dxz + dyz)/2 − dz² is +0.01, with z along the axis of Vzz; Pt3's d orbitals hold 8.87 electrons, and dxy + dx²−y² − (dxz + dyz)/2 − dz² is −0.01, with z along the axis of Vzz. These counts move charge from anions to cations, so they compare only between sites with like neighbours, and to about 0.03 electron. A positive imbalance makes Vzz more positive, but uneven p orbitals, which aren't counted, often outweigh it.", "The gradient at Pt1, Pt2 and Pt3 is what is left of large parts that cancel.", "The gradient at Ni is less sure than the known error says. In our repeats of gradients over 0.3 × 10²¹ V/m² that passed our other checks, our DFT code's and VASP's sizes differed by over a quarter at 17 of 48 sites of Ni, against 4% of the sites of most other elements.", "At W and Ni, a coarser mesh of k-points may change the gradient by up to a quarter, or by 0.04 × 10²¹ V/m² where it is small.", "We haven't compared a gradient at W, Pt1, Pt2 and Pt3 with measurement, so the known error doesn't cover it.", "Where the asymmetry is near 1, Vzz's sign and axis say little."]}, "run_times": {"this_property": ["Our DFT code, r²SCAN single point with electric field gradients (9 atoms, 3,388 k-points): 90 s on 16 vCPUs (Intel Xeon).", "Our DFT code, r²SCAN single point with electric field gradients on a coarser k-mesh as a check (9 atoms, 1,512 k-points): 77 s on 4 vCPUs (Intel Xeon).", "Our DFT code, r²SCAN single point (9 atoms, 675 k-points): 21 s on 16 vCPUs (AMD EPYC).", "Together these used 35 vCPU-minutes."]}}